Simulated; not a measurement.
{"material": "amorphous SiO₂/largely crystalline HfO₂ with an oxide layer of 50% Mg and 50% Y", "family": "dipole layers between amorphous silica and largely crystalline hafnia", "design": {"dopant": "Mg", "codopant": "Y", "share": 50}, "added_cations_1e14_per_cm2": {"Mg": 3.63, "Y": 3.63}, "method": "Learned potentials made this structure. NEP89 quenched the two films, and PET-MAD relaxed them, and then, with every mass set to 25 u, melted the middle of the stack at 5000 K, held it at 3200 K for 4.5 ps, cooled it to 1400 K in 9 ps and then to 100 K, and relaxed it. r²SCAN at 500 eV (PAW, Γ point, dipole correction) then relaxed it for up to 12 steps, towards 0.12 eV/Å. Atoms tagged 0 stayed where the potentials put them, and those tagged 2 moved as one body. The undoped stacks' and crystalline oxides' values were calculated beforehand in the DFT code, with the same PAW files. A threshold shift is the vacuum step of a blank, which is the same stack with a layer of HfO₂, less this stack's.", "check_against_measurements": "This method missed its check: for six elements, differences between mean shifts were 0.32 V off, where 0.25 was allowed and predicting no change gives 0.44. That supports a large change's direction, and not its size. The other quantities are unchecked. Measured with Y alone, in other stacks: −0.14 V for 0.1 nm of its oxide, and −0.22 V for 0.7 nm (Zheng et al., IEEE Transactions on Electron Devices, 2022).", "limits": "There is no silicon channel, gate metal or fixed charge, and the layer was put at the interface by hand. The potentials have no explicit long-range electrostatics. PET-MAD's energies favour large dipoles more than r²SCAN's do, so it probably exaggerates differences between layers. The slab's free faces can set its gap. The melt's height is fixed by an assumed volume for each oxide, which the added thickness mostly repeats.", "note": "This is one small glass. Its step scatters from glass to glass by 0.6 to 1.2 V, depending on the layer, so only the mean of many is a prediction. A state's shares are as the DFT code divides it among the atoms, and another division would give other shares.", "zero_of_the_shifts": "The blank only adds HfO₂ to HfO₂, which should shift nothing, yet its vacuum step lies 0.26 ± 0.05 V from that of the stack with no layer, for an unknown cause. So the zero of these shifts is unsure by about that much, and those from the blank were mostly more negative than the measured ones.", "threshold_shift_of_all_cells_V": {"mean": -0.422, "standard_error": 0.072, "cells": 128, "mean_from_the_stack_with_no_layer": -0.158}, "r2SCAN": {"vacuum_step_hafnia_less_silica_eV": -0.741, "slab_gap_eV": 4.025, "highest_filled_state_shares": {"O": 0.95, "Si": 0.0, "Hf": 0.05, "Y": 0.0, "Mg": 0.0}, "lowest_empty_state_shares": {"O": 0.47, "Si": 0.01, "Hf": 0.31, "Y": 0.18, "Mg": 0.03}, "threshold_shift_V": -0.655, "largest_force_left_eV_per_angstrom": 0.39, "dopants": {"Mg": {"effective_coordination_number": 4.02, "oxygen_bond_angstrom": 2.003, "share_of_its_oxygens_on_Si": 0.47, "share_of_its_oxygens_on_Hf": 0.47}, "Y": {"effective_coordination_number": 5.08, "oxygen_bond_angstrom": 2.253, "share_of_its_oxygens_on_Si": 0.43, "share_of_its_oxygens_on_Hf": 0.67}}, "Si_O_Si_bridges": 42, "oxygens_on_one_Si": 12, "O_O_bonds": 0}, "structure_from_the_learned_potentials": {"cell_angstrom": [10.5, 10.5, 29.0], "elements": "O O Si O Si O O O O O Si Si O O O O O O O Si O O Si O O O O O Si O O O O Si O Si O Si O O Si O O O Si O O O Si O Si Si Si Si Si O O O O O O O O O Si Si Si Si O Si O Si O O O Hf O O O O O O O Hf Hf O O O O O Hf Hf O O O O O O Hf Hf O O Hf O Hf O O Hf Hf O Hf Hf O O Hf O Hf O O Hf O O O O O O Hf O Hf O O Hf O O O Hf O Hf Hf O O Hf Hf O Y Mg Y Mg O O O O Y O Mg O O Mg Y O O O", "tags": "111011001000011111000100110010101011101010011011010000000011000001111111212212121112222111212211112111111221122112221222212122221122111211222112111111111111111111", "positions_angstrom": [[1.292, 3.444, 12.178], [10.183, 4.782, 9.61], [1.149, 0.66, 9.265], [2.556, 7.418, 8.789], [4.678, 0.895, 15.114], [8.649, 9.899, 14.464], [2.048, 0.667, 7.962], [3.734, 3.728, 6.028], [1.334, 9.648, 9.888], [0.396, 8.59, 7.744], [4.088, 7.032, 8.438], [5.14, 9.681, 6.909], [4.251, 5.845, 7.351], [4.074, 1.716, 13.801], [4.835, 0.331, 11.613], [8.033, 4.607, 12.406], [0.292, 7.34, 10.086], [10.352, 5.736, 12.063], [7.866, 5.01, 7.639], [4.957, 4.532, 6.713], [5.914, 10.472, 8.111], [8.078, 0.03, 9.59], [1.022, 4.642, 8.602], [4.654, 8.32, 7.649], [6.176, 2.51, 12.467], [6.199, 8.914, 10.187], [7.579, 8.41, 7.94], [7.849, 2.363, 8.379], [7.068, 9.567, 14.261], [9.134, 9.117, 5.867], [6.758, 8.179, 15.084], [1.551, 3.405, 7.69], [6.938, 4.294, 9.986], [1.189, 8.236, 9.092], [6.789, 9.323, 12.686], [9.897, 6.109, 10.554], [4.524, 8.203, 11.969], [7.139, 3.821, 8.459], [3.146, 6.027, 12.064], [9.204, 5.132, 5.496], [2.222, 3.134, 10.895], [6.347, 9.361, 5.834], [3.873, 10.435, 6.236], [2.148, 4.394, 9.811], [5.585, 9.387, 11.601], [7.524, 7.031, 5.753], [5.928, 5.917, 11.922], [10.192, 1.098, 8.762], [2.306, 0.413, 6.378], [1.777, 1.72, 10.285], [7.704, 5.474, 6.091], [7.001, 9.549, 8.934], [0.225, 5.644, 5.884], [2.143, 3.384, 6.148], [7.676, 8.526, 6.314], [5.615, 3.677, 7.93], [6.231, 4.824, 5.684], [2.024, 1.841, 5.645], [4.715, 6.576, 9.838], [9.056, 2.236, 10.832], [0.423, 7.21, 5.428], [0.58, 5.734, 7.478], [1.295, 9.807, 5.712], [1.266, 4.502, 5.319], [0.193, 8.676, 6.153], [4.485, 6.647, 11.454], [7.245, 5.304, 11.155], [8.773, 1.503, 9.472], [8.3, 6.453, 10.623], [9.904, 8.898, 14.866], [3.727, 2.894, 11.539], [4.784, 1.827, 12.282], [9.272, 6.826, 21.846], [2.215, 5.019, 17.972], [7.523, 9.579, 23.62], [5.775, 8.29, 23.24], [7.294, 0.385, 20.031], [2.277, 4.306, 21.656], [8.267, 3.22, 18.165], [4.027, 1.896, 23.679], [5.583, 3.395, 18.534], [7.384, 4.953, 15.043], [0.73, 9.638, 15.325], [9.279, 3.047, 23.244], [0.524, 0.462, 22.146], [5.781, 4.298, 21.659], [0.528, 1.896, 23.673], [1.518, 7.27, 16.953], [0.534, 5.458, 20.056], [2.398, 3.699, 15.84], [9.273, 8.291, 23.238], [1.144, 5.455, 16.197], [4.02, 9.58, 23.614], [7.524, 7.138, 23.667], [4.3, 0.154, 19.965], [4.551, 5.334, 17.313], [3.839, 5.373, 19.906], [3.927, 7.745, 16.479], [7.524, 5.707, 22.14], [7.62, 8.212, 17.237], [6.251, 9.784, 17.664], [1.97, 5.98, 14.482], [2.298, 9.196, 16.472], [0.476, 0.307, 19.963], [2.375, 0.199, 19.346], [4.022, 7.14, 23.666], [4.024, 4.336, 23.612], [1.998, 4.041, 19.671], [10.386, 1.58, 17.682], [0.52, 9.582, 23.611], [4.023, 5.709, 22.14], [8.714, 4.176, 16.352], [7.597, 5.443, 19.974], [7.529, 1.894, 23.681], [4.025, 0.462, 22.152], [0.526, 4.337, 23.607], [3.84, 3.385, 17.259], [5.778, 9.549, 21.662], [2.275, 6.829, 21.842], [5.779, 3.044, 23.247], [2.277, 1.576, 21.858], [2.667, 8.9, 18.556], [5.774, 6.823, 21.85], [0.263, 2.993, 19.163], [2.272, 9.552, 21.656], [9.277, 4.301, 21.657], [2.278, 3.048, 23.242], [5.778, 1.573, 21.865], [5.905, 9.232, 19.597], [9.842, 5.263, 17.584], [9.275, 1.577, 21.86], [7.526, 0.459, 22.153], [5.072, 7.45, 19.13], [6.909, 6.38, 17.384], [9.784, 2.536, 16.081], [2.274, 8.292, 23.235], [9.252, 7.948, 16.048], [5.795, 5.323, 19.071], [0.524, 5.711, 22.134], [7.529, 4.335, 23.615], [9.269, 9.552, 21.66], [9.331, 4.522, 19.442], [3.274, 6.905, 18.179], [0.525, 7.141, 23.662], [8.825, 6.253, 13.803], [1.387, 6.809, 12.849], [2.919, 4.156, 13.71], [6.433, 4.022, 13.558], [8.911, 0.364, 17.895], [3.64, 10.265, 15.495], [6.161, 0.312, 14.752], [10.271, 7.907, 13.618], [6.822, 1.481, 18.2], [4.824, 4.728, 14.347], [9.836, 3.585, 11.867], [10.026, 5.028, 15.006], [4.95, 1.939, 16.351], [9.088, 9.921, 19.692], [5.421, 6.365, 15.579], [1.592, 0.469, 17.464], [7.846, 8.399, 19.192], [2.903, 2.415, 18.796]]}, "structure_after_r2SCAN": {"cell_angstrom": [10.5, 10.5, 29.0], "elements": "O O Si O Si O O O O O Si Si O O O O O O O Si O O Si O O O O O Si O O O O Si O Si O Si O O Si O O O Si O O O Si O Si Si Si Si Si O O O O O O O O O Si Si Si Si O Si O Si O O O Hf O O O O O O O Hf Hf O O O O O Hf Hf O O O O O O Hf Hf O O Hf O Hf O O Hf Hf O Hf Hf O O Hf O Hf O O Hf O O O O O O Hf O Hf O O Hf O O O Hf O Hf Hf O O Hf Hf O Y Mg Y Mg O O O O Y O Mg O O Mg Y O O O", "tags": "111011001000011111000100110010101011101010011011010000000011000001111111212212121112222111212211112111111221122112221222212122221122111211222112111111111111111111", "positions_angstrom": [[1.37, 3.427, 12.185], [10.185, 4.765, 9.589], [1.147, 0.659, 9.265], [2.556, 7.418, 8.789], [4.729, 0.868, 15.082], [8.731, 9.848, 14.442], [2.048, 0.667, 7.962], [3.734, 3.728, 6.028], [1.327, 9.648, 9.887], [0.396, 8.59, 7.744], [4.088, 7.032, 8.438], [5.14, 9.681, 6.909], [4.251, 5.845, 7.351], [4.12, 1.718, 13.786], [4.888, 0.328, 11.61], [8.053, 4.611, 12.442], [0.327, 7.31, 10.095], [10.399, 5.65, 12.043], [7.866, 5.01, 7.639], [4.957, 4.532, 6.713], [5.914, 10.472, 8.111], [8.072, 0.038, 9.589], [1.022, 4.642, 8.602], [4.654, 8.32, 7.649], [6.214, 2.524, 12.455], [6.219, 8.904, 10.19], [7.579, 8.41, 7.94], [7.849, 2.363, 8.379], [7.13, 9.589, 14.253], [9.134, 9.117, 5.867], [6.789, 8.295, 15.184], [1.551, 3.405, 7.69], [6.964, 4.298, 9.992], [1.189, 8.236, 9.092], [6.809, 9.28, 12.7], [9.919, 6.078, 10.557], [4.534, 8.207, 11.959], [7.139, 3.821, 8.459], [3.198, 6.013, 12.063], [9.204, 5.132, 5.496], [2.266, 3.127, 10.881], [6.347, 9.361, 5.834], [3.873, 10.435, 6.236], [2.16, 4.399, 9.806], [5.616, 9.376, 11.608], [7.524, 7.031, 5.753], [5.959, 5.938, 11.909], [10.191, 1.094, 8.758], [2.306, 0.413, 6.378], [1.782, 1.724, 10.273], [7.704, 5.474, 6.091], [7.001, 9.549, 8.934], [0.225, 5.644, 5.884], [2.143, 3.384, 6.148], [7.676, 8.526, 6.314], [5.615, 3.677, 7.93], [6.231, 4.824, 5.684], [2.024, 1.841, 5.645], [4.725, 6.579, 9.829], [9.078, 2.244, 10.826], [0.423, 7.21, 5.428], [0.58, 5.734, 7.478], [1.295, 9.807, 5.712], [1.266, 4.502, 5.319], [0.193, 8.676, 6.153], [4.528, 6.65, 11.447], [7.279, 5.3, 11.178], [8.775, 1.505, 9.473], [8.334, 6.432, 10.618], [9.97, 8.782, 14.726], [3.78, 2.876, 11.492], [4.829, 1.829, 12.267], [9.421, 6.594, 21.818], [2.33, 4.91, 17.947], [7.671, 9.347, 23.592], [5.924, 8.058, 23.212], [7.504, 0.248, 20.003], [2.426, 4.074, 21.628], [8.528, 2.657, 18.179], [4.175, 1.664, 23.651], [5.81, 3.482, 18.353], [7.538, 4.716, 15.149], [0.804, 9.456, 15.263], [9.428, 2.815, 23.216], [0.673, 0.23, 22.118], [5.929, 4.066, 21.632], [0.677, 1.664, 23.645], [1.548, 7.169, 17.01], [0.634, 5.212, 20.022], [2.509, 3.707, 15.787], [9.422, 8.059, 23.211], [1.207, 5.341, 16.205], [4.168, 9.348, 23.586], [7.672, 6.906, 23.639], [4.456, 0.077, 19.921], [4.638, 5.386, 17.285], [3.987, 5.211, 19.876], [3.939, 7.699, 16.453], [7.673, 5.475, 22.112], [7.848, 8.4, 17.199], [6.345, 9.783, 17.683], [1.897, 5.964, 14.454], [2.372, 9.124, 16.437], [0.586, 0.101, 19.913], [2.5, 0.165, 19.289], [4.17, 6.908, 23.638], [4.173, 4.103, 23.584], [2.185, 3.884, 19.631], [10.34, 1.202, 17.719], [0.669, 9.349, 23.583], [4.172, 5.477, 22.112], [8.89, 3.748, 16.281], [7.77, 5.17, 19.886], [7.677, 1.662, 23.653], [4.174, 0.23, 22.124], [0.675, 4.105, 23.58], [3.977, 3.436, 17.184], [5.927, 9.317, 21.634], [2.424, 6.596, 21.814], [5.928, 2.812, 23.219], [2.426, 1.344, 21.83], [2.774, 8.867, 18.512], [5.923, 6.59, 21.822], [0.501, 2.724, 19.124], [2.421, 9.32, 21.628], [9.425, 4.069, 21.629], [2.426, 2.816, 23.214], [5.926, 1.341, 21.837], [6.011, 9.092, 19.578], [9.916, 4.892, 17.536], [9.424, 1.345, 21.832], [7.675, 0.227, 22.125], [5.07, 7.385, 19.164], [6.964, 6.552, 17.378], [9.904, 2.07, 16.038], [2.422, 8.06, 23.208], [9.306, 7.699, 15.786], [5.989, 5.434, 18.953], [0.672, 5.479, 22.106], [7.678, 4.103, 23.587], [9.417, 9.32, 21.632], [9.504, 4.175, 19.437], [3.311, 6.833, 18.17], [0.674, 6.909, 23.634], [9.034, 6.08, 13.932], [1.432, 6.797, 12.77], [2.998, 4.191, 13.686], [6.496, 3.973, 13.625], [9.192, -0.444, 17.716], [3.713, 10.202, 15.428], [6.244, 0.366, 14.705], [10.302, 7.868, 13.424], [6.641, 1.46, 18.388], [4.909, 4.775, 14.388], [9.907, 3.543, 11.896], [10.169, 4.637, 14.984], [4.984, 1.887, 16.337], [9.228, 9.595, 19.701], [5.546, 6.444, 15.611], [1.7, 0.416, 17.43], [7.838, 8.218, 19.221], [3.18, 2.341, 18.726]]}, "run_times": ["melt and quench of 2 cells with the learned potential PET-MAD, 64 runs (162 atoms): 3,751 to 5,517 s each on 4 vCPUs (AMD EPYC).", "r²SCAN relaxation, 128 runs (162 atoms): 134 to 1,151 s each on 16 vCPUs (AMD EPYC, Intel Xeon).", "HSE06 single point, 4 runs (162 atoms): 426 to 586 s each on 16 vCPUs (AMD EPYC)."]}